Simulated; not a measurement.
{"formula": "Mg2AuSn", "space_group": "P4/mmm", "property": "orbital make-up of the electronic states", "method": {"name": "r²SCAN, with Löwdin's projections of the states", "program": "our DFT code", "known_error": "In our tests on 61 crystals, our DFT code and VASP agreed within 0.05 eV on a centre and 1 point on a share nine times in ten, but another choice of orbitals often changes a share by 10 to 60% of itself, and typically moves a centre by 0.1 eV, or by 0.3 for an early metal's d and 0.7 for a metal's p."}, "notes": ["Our DFT code projects the states on free atoms' orbitals, made orthogonal by Löwdin's method, and our own script averages over energy, so counts and shares are approximate.", "A shell's centre is the mean energy of the middle 80% of its filled states, over all its element's atoms, and its marks are the means around their 10% and 90% points. Its count includes its share of the bonds, so a formally empty shell has one too.", "Energies are from the Fermi level, and states are counted down to −12 eV, or −17 for Sn 5s and Sn 5p. A shell may have gaps between its marks, so its centre is a mean and needn't be a level. Weight in a distant band can pull a mark far out, and the centre too.", "Densities of states are of both spins, and are converged to about 5%, except beside narrow peaks and in dips. Those at the Fermi level are averaged over about 0.1 eV, so beside a steep edge they take in its tail.", "These states are calculated without spin–orbit coupling, which would split Au 5d and Sn 5p."], "caution": "Some of these results are doubtful; see the notes after them.", "structure": {"cell": {"a": 3.274, "c": 7.695}, "sites": [["Mg", "2g", 0, 0, 0.2077], ["Au", "1c", 0.5, 0.5, 0], ["Sn", "1d", 0.5, 0.5, 0.5]], "relaxed_in": "r²SCAN", "starting_structure": "a calculated one from the Alexandria database"}, "values": {"filled_shells": {"Au 5d": {"electrons_per_atom": 9.8, "centre_eV": -5.13, "lower_mark_eV": -6.0, "upper_mark_eV": -4.1}, "Sn 5s": {"electrons_per_atom": 1.8, "centre_eV": -7.2, "lower_mark_eV": -9.9, "upper_mark_eV": -2.2}, "Sn 5p": {"electrons_per_atom": 3.3, "centre_eV": -3.07, "lower_mark_eV": -7.0, "upper_mark_eV": -0.7}}, "states_at_the_fermi_level_per_eV_per_atom": 0.32, "mean_states_per_eV_per_atom_in_ranges_from_the_fermi_level": {"−1.5 to 0 eV": 0.33, "−0.3 to 0 eV": 0.32, "0 to 0.3 eV": 0.32, "0 to 1.5 eV": 0.35}, "shares_at_the_fermi_level_percent": {"Sn 5p": 35, "Sn 5s": 7, "Au 5d": 3, "the rest": 54}, "states_at_the_fermi_level_per_eV_per_atom_of_its_element": {"Au 5d": 0.044, "Sn 5s": 0.089, "Sn 5p": 0.44}}, "ground_state": {"method": "r²SCAN", "program": "our DFT code", "energy_above_hull_meV_per_atom": 86, "magnetic_order": "none"}, "notes_on_the_results": {"notes": ["Within 1.5 eV of the Fermi level the density of states, per eV and atom and averaged over about 0.1 eV, is highest (0.39) at the upper end of that range. Within 1.5 eV of the Fermi level it is lowest (0.30) at +0.45 eV.", "The rest of the states lies in shells that aren't named, such as most elements' outer s, or in no orbital, as between the atoms. At the Fermi level it is so large that the named shells are a poor description. Most metals' empty p shells aren't projected on, so their neighbours' counts and shares take in part of that weight."]}, "run_times": {"this_property": ["Our DFT code, r²SCAN single point with density of states (4 atoms, 605 k-points, 3,600-point k-mesh for the density of states): 16 s on 4 vCPUs (AMD EPYC)."]}}